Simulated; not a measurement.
{"formula": "CsCrP2Se4S3", "space_group": "C2", "property": "electric field gradients and quadrupole couplings", "method": {"name": "r²SCAN+rVV10", "program": "dft", "known_error": "In our tests on 74 crystals, none a known magnet or with a U, 83 quadrupole couplings lay typically 10% from the measured ones, but small ones can be far off, and in four salts with nearly degenerate d orbitals Fe's Mössbauer splittings were mostly 1.6 to 3 times too large."}, "notes": ["The gradients are for atoms at rest. Vzz is the tensor's principal value of largest size. A coupling is the size of eQVzz/h, for the isotope's tabulated quadrupole moment Q (Stone, IAEA, INDC(NDS)-0833, 2021). A site's number counts its element's sites in the structure's order.", "The gradients are those of the magnetic state, whose order, uneven filling of the orbitals or slight distortion can give a site a gradient or an asymmetry that the structure's symmetry forbids. Where it makes a site's atoms differ, the largest is given. An NQR line leaves out the hyperfine field of that order, which would split it.", "The remaining notes are on the crystal's structure and ground state.", "Without a U, the gap in r²SCAN+rVV10 of a compound with moments on an open d shell can be several times too narrow.", "r²SCAN+rVV10 can choose the wrong magnetic order, or give one to a crystal that really has none."], "caution": "Some of these results are doubtful; see the notes after them.", "values": {"sites": {"Cs": {"Vzz_1e21_V_per_m2": 6.26, "asymmetry": 0.68, "isotope": "133Cs", "quadrupole_coupling_size_MHz": 0.519, "highest_NQR_line_MHz": 0.106}, "Cr": {"Vzz_1e21_V_per_m2": 0.22, "asymmetry": 0.92, "isotope": "53Cr", "quadrupole_coupling_size_MHz": 0.795, "highest_NQR_line_MHz": 0.45}, "P": {"Vzz_1e21_V_per_m2": 3.19, "asymmetry": 0.22}, "Se1": {"Vzz_1e21_V_per_m2": 42.6, "asymmetry": 0.44}, "Se2": {"Vzz_1e21_V_per_m2": 44.5, "asymmetry": 0.55}, "S1": {"Vzz_1e21_V_per_m2": -20.0, "asymmetry": 0.68, "Vzz_axis": "at 89° to its shortest bond (to P)", "isotope": "33S", "quadrupole_coupling_size_MHz": 33.6, "highest_NQR_line_MHz": 18.1}, "S2": {"Vzz_1e21_V_per_m2": 18.4, "asymmetry": 0.4, "Vzz_axis": "towards a neighbouring P", "isotope": "33S", "quadrupole_coupling_size_MHz": 30.8, "highest_NQR_line_MHz": 15.8}}}, "structure": {"cell": {"a": 8.895, "b": 9.803, "c": 6.797, "beta": 99.5}, "sites": [["Cs", "2a", 0, 0, 0], ["Cr", "2b", 0, 0.5731, 0.5], ["P", "4c", 0.1963, 0.2328, 0.5746], ["Se", "4c", 0.1529, 0.6028, 0.2187], ["Se", "4c", 0.1859, 0.7492, 0.6819], ["S", "2b", 0, 0.1036, 0.5], ["S", "4c", 0.1431, 0.4032, 0.7144]], "relaxed_in": "r²SCAN+rVV10", "starting_structure": "a calculated one from the Open Quantum Materials Database"}, "ground_state": {"method": "r²SCAN+rVV10", "program": "dft", "energy_above_hull_meV_per_atom": 0, "magnetic_order": "antiferromagnetic"}, "notes_on_the_results": {"notes": ["By Löwdin's projections, S1's p orbital along the axis of Vzz holds 1.78 electrons, and the two across it 1.28 each on average; S2's p orbital along the axis of Vzz holds 1.16 electrons, and the two across it 1.70 each on average. These counts move charge from anions to cations, so they compare only between sites with like neighbours, and to about 0.03 electron. In our tests such counts followed large changes of a gradient, but not always those of about 10%.", "Where the asymmetry is near 1, Vzz's sign and axis say little."]}, "run_times": {"this_property": ["r²SCAN+rVV10 single point with electric field gradients (22 atoms, 75 k-points, spin-polarised): 2.0 min on 16 vCPUs (Intel Xeon).", "r²SCAN+rVV10 single point (22 atoms, 75 k-points, spin-polarised): 2.4 min on 16 vCPUs (Intel Xeon).", "Together these used 70 vCPU-minutes."]}}